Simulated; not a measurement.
{"formula": "SrHfO3", "space_group": "Pnma", "property": "Seebeck coefficient against doping and temperature", "of": {"carriers": "electrons"}, "method": {"name": "Boltzmann equation at a constant relaxation time, on HSE06's bands with spin–orbit coupling, as our own script fitted them to its levels and r²SCAN's", "program": "The DFT code and BoltzTraP2 26.3.1", "known_error": "In our only tests with gaps over 1 eV in r²SCAN, on three oxides and TiCoSb, whose gaps reach 2.2 eV, it fell short of all 14 measured coefficients, typically by a third. Our checks add no k-points between the lines that a note describes, so a value can occasionally be off by several times what they show, above all where many bands cross near an edge, as in a supercell."}, "notes": ["Each mass is that of one parabolic band with as many electrons and the same conductivity or Seebeck coefficient.", "The values without an axis are for grains of all orientations side by side.", "While one sign of carrier conducts, the coefficient depends on how the relaxation time changes with energy, and not on its length. The second set of values has scattering in proportion to the density of states, which in doped crystals missed measurements by more, nearly always falling short, and sometimes had the wrong sign.", "Doping only moves the Fermi level in the static crystal's bands, which is crude at 10²¹ per cm³. Phonon drag and polarons are left out, and whether the crystal can be so doped or so heated isn't calculated.", "The remaining notes are on the crystal's structure and ground state.", "The gap in r²SCAN is typically 20 to 30% too narrow, by our tests.", "With spin–orbit coupling a gap in r²SCAN is usually too narrow, so it needn't be nearer the real one than the gap without."], "values": {"net_doping_per_cm3": [1e+18, 1e+19, 1e+20, 1e+21], "seebeck_coefficient_microvolt_per_K": {"300 K": [-488, -296, -134, -48], "600 K": [-605, -408, -223, -90], "900 K": [-674, -476, -284, -127]}, "seebeck_coefficient_with_scattering_by_density_of_states_microvolt_per_K": {"300 K": [-404, -216, -81, -19], "600 K": [-521, -326, -151, -42], "900 K": [-588, -391, -204, -68]}, "seebeck_coefficient_by_axis_microvolt_per_K": {"a": {"300 K": [-496, -304, -138, -50], "600 K": [-612, -415, -229, -95], "900 K": [-681, -483, -291, -132]}, "b": {"300 K": [-479, -287, -128, -42], "600 K": [-594, -398, -214, -80], "900 K": [-661, -463, -272, -115]}, "c": {"300 K": [-494, -302, -138, -51], "600 K": [-611, -414, -228, -96], "900 K": [-681, -483, -291, -133]}}, "conductivity_over_relaxation_time_1e18_per_ohm_m_s": {"300 K": [0.041, 0.41, 4.0, 37], "600 K": [0.039, 0.39, 3.9, 36], "900 K": [0.038, 0.38, 3.8, 36]}, "conductivity_over_relaxation_time_by_axis_1e18_per_ohm_m_s": {"a": {"300 K": [0.037, 0.37, 3.8, 38], "600 K": [0.038, 0.38, 3.8, 37], "900 K": [0.037, 0.37, 3.7, 37]}, "b": {"300 K": [0.052, 0.51, 4.7, 39], "600 K": [0.046, 0.46, 4.4, 37], "900 K": [0.042, 0.42, 4.1, 35]}, "c": {"300 K": [0.035, 0.35, 3.5, 35], "600 K": [0.035, 0.35, 3.5, 35], "900 K": [0.035, 0.35, 3.5, 34]}}, "fermi_level_above_the_conduction_band_bottom_eV": {"300 K": [-0.07, -0.01, 0.08, 0.29], "600 K": [-0.21, -0.09, 0.04, 0.28], "900 K": [-0.38, -0.2, -0.01, 0.26]}, "conductivity_mass_in_electron_masses": {"300 K": [0.68, 0.68, 0.71, 0.76], "600 K": [0.71, 0.72, 0.73, 0.77], "900 K": [0.74, 0.74, 0.75, 0.79]}, "seebeck_mass_in_electron_masses": {"300 K": [0.96, 0.99, 1.1, 1.6], "600 K": [1.2, 1.2, 1.3, 1.6], "900 K": [1.3, 1.4, 1.4, 1.6]}, "highest_power_factor_over_relaxation_time_1e10_W_per_m_K2_s": {"300 K": 8.5, "600 K": 30, "900 K": 57}, "doping_at_that_power_factor_per_cm3": {"300 K": 1e+21, "600 K": 1e+21, "900 K": 1e+21}, "seebeck_coefficient_at_that_power_factor_microvolt_per_K": {"300 K": -48, "600 K": -90, "900 K": -127}, "with_a_coefficient_of_at_least_100_microvolt_per_K": {"highest_power_factor_over_relaxation_time_1e10_W_per_m_K2_s": {"300 K": 7.5, "600 K": 29}, "doping_at_that_power_factor_per_cm3": {"300 K": 2e+20, "600 K": 8e+20}, "seebeck_coefficient_at_that_power_factor_microvolt_per_K": {"300 K": -102, "600 K": -100}}, "gap_of_these_bands_eV": 5.75}, "structure": {"cell": {"a": 5.798, "b": 8.164, "c": 5.768}, "sites": [["Sr", "4c", 0.0264, 0.25, 0.4943], ["Hf", "4a", 0, 0, 0], ["O", "4c", 0.4849, 0.25, 0.5694], ["O", "8d", 0.2176, 0.5365, 0.7175]], "relaxed_in": "r²SCAN", "starting_structure": "a calculated one from the Materials Project"}, "ground_state": {"method": "r²SCAN", "program": "dft", "energy_above_hull_meV_per_atom": 0, "magnetic_order": "none"}, "notes_on_the_results": {"notes": ["The bands are r²SCAN's, corrected by a fit to HSE06's own levels at 38 k-points. Near the edges the fit misses a point that is left out of it by about 4 meV, on average.", "The bands have a gap of 5.75 eV, against a gap of 4.67 eV in r²SCAN with spin–orbit coupling.", "Within 0.3 eV of their bottom, the conduction bands have minima at Γ (one valley), at Γ (one valley, 0.04 eV higher) and at Γ (one valley, 0.25 eV higher).", "The sums count the calculated bands' states within 1.2 eV of the band edges, with BoltzTraP2's limit on the Fermi function's argument (fd._FD_XMAX) set to 60. For the second set, our script finds the mean squared velocity at each energy in bins of 0.005 meV, on up to eight randomly shifted k-meshes.", "BoltzTraP2 interpolated the bands from 560 k-points that symmetry leaves distinct, and misses further points near the edges by about 1 meV. The crystal's lattice planes lie up to 8.2 Å apart, so each k-point near a band edge was put on a line of 12 across the zone, at right angles to those planes. As a check, the sums were repeated with lines of half as many, and with a Fourier series that is smoother from one line to the next, each time with other random shifts. That changes the given tables of Seebeck coefficients and conductivities by 1% or less, with a coefficient's size taken as at least 86 μV/K and at most 500.", "The highest power factor is sought among the dopings of 10¹⁷ to 10²¹ per cm³ that give the coefficient the carriers' own sign, and leave the Fermi level within 0.5 eV of the gap. At 300, 600 and 900 K it is still rising at one of those limits. At 300 and 600 K its coefficient is under 100 μV/K in size, so the carriers' own conduction of heat would leave a poor thermoelectric."]}, "run_times": {"this_property": ["r²SCAN+SOC single point with band energies, 13 runs (20 atoms, 36 k-points): from 17 s (bands at 8 k-points) to 57 s (bands at 64 k-points) on 16 vCPUs, summing to 9.1 min.", "Gaussian-process model of a hybrid's correction to the bands, 3 runs: 1 to 2 s each on 4 vCPUs (AMD EPYC), summing to 4 s.", "HSE06+SOC single point with band energies, 5 runs (20 atoms, 18 k-points, bands at 6 k-points, light settings): 73 to 84 s each on 32 vCPUs (AMD EPYC), summing to 6.6 min.", "BoltzTraP2, band interpolation and Boltzmann transport, 3 runs (20 atoms, 21 bands): from 43 s (370 irreducible k-points) to 53 s (560 irreducible k-points) on 4 vCPUs (Intel Xeon), summing to 2.4 min.", "BoltzTraP2, band interpolation and search for valleys (20 atoms, 21 bands, 185 irreducible k-points): 2 s on 4 vCPUs (Intel Xeon).", "Together these used 6.1 vCPU-hours."]}}